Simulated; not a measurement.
{"formula": "CaAc2VO6", "space_group": "P2_1/c", "property": "altermagnetism and spin splitting", "method": {"name": "r²SCAN+U (U = 1 eV on V)", "program": "dft", "known_error": "Its classing of a given order agreed with a second analysis for all 137 antiferromagnets in our tests, so it is as sure as the calculated order and structure."}, "notes": ["In the calculated order, spins are opposed in half of the V–V pairs at 5.78 Å and in half at 5.81 Å. The real crystal's pattern can be another.", "The values leave out spin–orbit coupling.", "The remaining notes are on the crystal's structure and ground state.", "r²SCAN+U can choose the wrong magnetic order, or give one to a crystal that really has none.", "A U can give moments to a compound with one d electron that really has none, as it does the metal SrVO₃, and VO₂, whose ions really pair."], "structure": {"cell": {"a": 5.838, "b": 5.909, "c": 9.945, "beta": 125.54}, "sites": [["Ca", "2a", 0, 0, 0], ["Ac", "4e", 0.2623, 0.0382, 0.7503], ["V", "2d", 0.5, 0, 0.5], ["O", "4e", 0.1928, 0.021, 0.2759], ["O", "4e", 0.2765, 0.6985, 0.0441], ["O", "4e", 0.3543, 0.2299, 0.0498]], "relaxed_in": "r²SCAN+U (U = 1 eV on V)", "starting_structure": "a calculated one from the Alexandria database"}, "values": {"is_altermagnet": false, "largest_spin_moment_within_a_sphere_μB": 0.78, "best_other_order_less_best_altermagnet_meV_per_magnetic_atom": -1.9}, "ground_state": {"method": "r²SCAN+U", "program": "dft", "energy_above_hull_meV_per_atom": 3, "magnetic_order": "antiferromagnetic"}, "notes_on_the_results": {"notes": ["It isn't an altermagnet, since a translation takes one spin's atoms to the other's, which makes the two spins' bands the same at every k-point. Of the orders that were searched, the best altermagnet lies 1.9 meV per V higher. That compares the best order of each sort on the structure and k-points of the search's rougher runs, and so leaves out what each gains by relaxing."]}}